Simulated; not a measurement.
{"formula": "PtAgAu", "space_group": "P3m1", "property": "band gap", "method": {"name": "HSE06, without phonons or spin–orbit coupling", "program": "dft", "known_error": "In our tests HSE06 closed several narrow gaps, of up to 0.3 eV, and an optical one of 0.75 eV. A zero can also be false where the real crystal has a lower symmetry."}, "structure": {"cell": {"a": 2.829, "c": 7.138}, "sites": [["Pt", "1a", 0, 0, 0], ["Ag", "1b", "1/3", "2/3", 0.3274], ["Au", "1c", "2/3", "1/3", 0.6637]], "relaxed_in": "r²SCAN", "starting_structure": "a calculated one from the Alexandria database"}, "values": {"band_gap_eV": 0.0, "band_gap_with_spin_orbit_eV": null}, "ground_state": {"method": "r²SCAN", "program": "dft", "energy_above_hull_meV_per_atom": 20, "band_gap_eV": 0.0, "band_gap_with_spin_orbit_eV": 0.0, "magnetic_order": "none"}, "notes_on_the_results": {"notes": ["HSE06 with spin–orbit coupling wasn't run, since so plain a metal would have no gap with it either."]}, "run_times": {"this_property": ["HSE06 single point with band energies (3 atoms, 400 k-points, bands at 5 k-points): 47 s on 16 vCPUs (Intel Xeon)."]}}